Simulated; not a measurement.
{"formula": "CeAg3Cl7", "space_group": "Cm", "property": "orbital make-up of the electronic states", "method": {"name": "r²SCAN+rVV10, with Löwdin's projections of the states", "program": "our DFT code", "known_error": "In our tests on 61 crystals, our DFT code and VASP agreed within 0.05 eV on a centre and 1 point on a share nine times in ten, but another choice of orbitals often changes a share by 10 to 60% of itself, and typically moves a centre by 0.1 eV, or by 0.3 for an early metal's d and 0.7 for a metal's p."}, "notes": ["Our DFT code projects the states on free atoms' orbitals, made orthogonal by Löwdin's method, and our own script averages over energy, so counts and shares are approximate.", "A shell's centre is the mean energy of the middle 80% of its filled states, over all its element's atoms, and its marks are the means around their 10% and 90% points. Its count includes its share of the bonds, so a formally empty shell has one too.", "Energies are from the valence-band top, and states are counted down to −12 eV, or −17 for Ce 5d and Cl 3p. A shell may have gaps between its marks, so its centre is a mean and needn't be a level. Weight in a distant band can pull a mark far out, and the centre too.", "The shares of the highest filled and the lowest empty state are means over any states that are degenerate with them. Those within 0.3 eV can differ, since a flatter band nearby can outweigh that state.", "The rest of the states lies in shells that aren't named, such as most elements' outer s, or in no orbital, as between the atoms. Most metals' empty p shells aren't projected on, so their neighbours' counts and shares take in part of that weight.", "The d shell of Ce is wide enough to take in part of the neighbours' states, so its weight in the filled states can be too high.", "These states are calculated without spin–orbit coupling, which would split Ce 4f.", "The remaining notes are on the crystal's structure and ground state.", "r²SCAN+rVV10 puts Cu's and Ag's filled d levels too high, so such a compound's gap is typically 1 to 2 eV too narrow, and can close."], "caution": "The crystal's structure or ground state is in some doubt; see the notes after the results.", "values": {"filled_shells": {"Ag 4d": {"electrons_per_atom": 9.9, "centre_eV": -2.09, "lower_mark_eV": -3.8, "upper_mark_eV": -0.7}, "Ce 5d": {"electrons_per_atom": 1.9, "centre_eV": null, "lower_mark_eV": null, "upper_mark_eV": -1.6}, "Ce 4f": {"electrons_per_atom": 1.0, "centre_eV": -1.66, "lower_mark_eV": -3.3, "upper_mark_eV": -0.4}, "Cl 3p": {"electrons_per_atom": 5.4, "centre_eV": -2.82, "lower_mark_eV": -4.3, "upper_mark_eV": -0.9}}, "shares_within_0.3_eV_of_the_valence_band_top_percent": {"Cl 3p": 51, "Ag 4d": 45, "Ce 4f": 3, "the rest": 1}, "shares_within_0.3_eV_of_the_conduction_band_bottom_percent": {"Ce 4f": 93, "Cl 3p": 5, "Ag 4d": 1, "the rest": 1}, "shares_of_the_highest_filled_state_percent": {"Cl 3p": 53, "Ag 4d": 46, "Ce 4f": 1, "the rest": 1}, "shares_of_the_lowest_empty_state_percent": {"Ce 4f": 97, "Cl 3p": 1, "the rest": 1}}, "structure": {"cell": {"a": 12.904, "b": 7.738, "c": 9.322, "beta": 141.87}, "sites": [["Ag", "2a", 0, 0, 0], ["Ag", "4b", 0.0686, 0.3095, 0.7034], ["Ce", "2a", 0.6164, 0, 0.2247], ["Cl", "2a", 0.4448, 0, 0.7817], ["Cl", "2a", 0.6349, 0, 0.5359], ["Cl", "2a", 0.9712, 0, 0.688], ["Cl", "4b", 0.2592, 0.2303, 0.2512], ["Cl", "4b", 0.3879, 0.2447, 1.0427]], "relaxed_in": "r²SCAN+rVV10", "starting_structure": "a calculated one from the Alexandria database"}, "ground_state": {"method": "r²SCAN+rVV10", "program": "our DFT code", "energy_above_hull_meV_per_atom": 61, "magnetic_order": "none"}, "notes_on_the_results": {"notes": ["Part of Ce 5d lies far down, among the s bands, which pull its lower mark down to −15.0 eV, and can pull its centre too, which comes out at −5.12 eV, so neither is given as a value.", "The remaining notes are on the crystal's structure and ground state.", "The crystal's relaxation moved far from the starting structure."]}, "run_times": {"this_property": ["Our DFT code, r²SCAN+rVV10 single point with density of states (11 atoms, 6×6×6 k-mesh, 10×10×10 k-mesh for the density of states): 66 s on 16 vCPUs (AMD EPYC)."]}}